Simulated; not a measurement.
{"material": "amorphous Si₀.₈Sr₀.₂O₁.₃₁N₀.₃₃ on GaN", "family": "amorphous insulators on GaN and silicon carbide", "design": {"channel": "GaN", "host": "Si", "guest": "Sr", "share": 0.2, "nitrogen": 0.2}, "what": "one cell of amorphous Si₀.₈Sr₀.₂O₁.₃₁N₀.₃₃", "formula": "Sr9N14O58Si35", "method": "Quenched from the melt with the learned potential PET-MAD, which also gave the vibrations, and relaxed with its cell in r²SCAN (our DFT code). The gap with vibrations is from one snapshot, so its difference from the gap at rest is noisy. A gap is at Γ. It passes over one filled level for every 20 anions, and up to as many empty ones that are spread over fewer than ten atoms. The optical permittivity is from r²SCAN in VASP.", "check_against_measurements": {"summary": "Barriers for holes were compared with 18 photoemission values from three groups, mostly of simple oxides on GaN. A change of insulator within one group's values was 0.63 eV off, against 1.03 eV for predicting no change, but among the metal oxides alone it was hardly better than predicting no change. Barriers for electrons failed the same check (1.6 eV off, no better than no change), and oxynitrides, the interface's own dipole and the other properties are unchecked.", "properties": {"barrier for holes": {"bar": "missed, with an error in a change of 0.63 eV, where 0.5 was allowed and predicting no change gives 1.03", "least_change_taken_as_resolved": "0.65 eV"}}, "failed": {"barrier for electrons": "an error in a change of 1.63 eV, against a bar of 0.50 and 1.60 for predicting no change"}}, "known_limit": "Against 12 measured cases on GaN and SiC, ten of this method's conduction edges were within about 0.8 eV, as often high as low. MgO's was about 3 eV too low, and that of an oxide of Al and Ti 1.5 eV too high. So a change in the barrier for electrons between insulators was no better than predicting none.", "caveats": ["By our own rule, a cell is partly crystallised if its cations' strongest Bragg peak is over half a perfect crystal's. Glassy ones have 0.15 to 0.4 of it, and some lie between.", "The hybrid's gaps of these glasses can miss those of real films by about 2 eV either way. Silica's is 9.9 eV against a measured 8.9 (Afanas'ev and Stesmans, 2000), and MgO's barriers on GaN are 2.3 eV for holes and 0.1 for electrons, against a measured 1.2 and 2.8 (Supardan and colleagues, 2019)."], "quench_ps": 13.8, "partly_crystallised": false, "density_g_cm3": 2.796, "optical_permittivity_zz": 2.518, "gap_ev": {"r2scan": 4.297, "hse06": 5.297, "dielectric_dependent_pbe0": 7.446, "dielectric_dependent_pbe0_with_vibrations": 7.102}, "cations": {"Si": {"anions_around": 4.0, "median_bond_angstrom": 1.649}, "Sr": {"anions_around": 6.111, "median_bond_angstrom": 2.587}}, "largest_force_left_ev_angstrom": 0.05, "structure_from_learned_potential": {"lattice_angstrom": [[11.992, 0.0, 0.0], [0.0, 11.992, 0.0], [0.0, 0.0, 11.992]], "sites_fractional": [["N", 0.676, 0.4161, 0.1542], ["O", 0.1132, 0.5398, 0.8203], ["N", 0.4366, 0.1543, 0.8694], ["O", 0.9623, 0.997, 0.1468], ["O", 0.0676, 0.5053, 0.232], ["O", 0.2284, 0.1893, 0.9732], ["O", 0.1273, 0.7145, 0.5823], ["Sr", 0.2984, 0.6646, 0.2067], ["O", 0.6211, 0.3401, 0.3703], ["O", 0.5254, 0.737, 0.688], ["O", 0.6587, 0.174, 0.5131], ["N", 0.8477, 0.8087, 0.8122], ["O", 0.55, 0.3391, 0.7843], ["N", 0.5278, 0.9801, 0.7042], ["Si", 0.1791, 0.0035, 0.7807], ["O", 0.8117, 0.7083, 0.2646], ["Si", 0.3981, 0.4927, 0.9307], ["Si", 0.1048, 0.1934, 0.9138], ["O", 0.2667, 0.4813, 0.3154], ["Sr", 0.9354, 0.4636, 0.5758], ["O", 0.0069, 0.1576, 0.0045], ["Si", 0.3123, 0.1695, 0.5973], ["Sr", 0.0958, 0.9682, 0.3416], ["Si", 0.8492, 0.862, 0.9366], ["Si", 0.6237, 0.3101, 0.2372], ["O", 0.9035, 0.5831, 0.107], ["Si", 0.5381, 0.0523, 0.8219], ["O", 0.9013, 0.9659, 0.412], ["O", 0.5314, 0.9691, 0.9307], ["Si", 0.9405, 0.0419, 0.0192], ["Si", 0.8273, 0.334, 0.8558], ["Si", 0.872, 0.7082, 0.1476], ["O", 0.2665, 0.9961, 0.8856], ["O", 0.1006, 0.3151, 0.8633], ["Sr", 0.8926, 0.1392, 0.5326], ["O", 0.2472, 0.2549, 0.5174], ["Si", 0.7681, 0.6612, 0.3912], ["O", 0.0791, 0.1361, 0.4305], ["N", 0.615, 0.6382, 0.1248], ["O", 0.3624, 0.046, 0.0662], ["Si", 0.6787, 0.6907, 0.0078], ["O", 0.857, 0.2066, 0.8212], ["Si", 0.0952, 0.8413, 0.6221], ["N", 0.8211, 0.0215, 0.7048], ["N", 0.6356, 0.6187, 0.3752], ["Si", 0.4843, 0.8404, 0.9595], ["O", 0.3664, 0.8618, 0.6108], ["O", 0.7341, 0.2286, 0.1907], ["N", 0.9537, 0.8584, 0.6019], ["Si", 0.4614, 0.8582, 0.7112], ["Si", 0.113, 0.2543, 0.4803], ["Si", 0.1134, 0.6928, 0.4456], ["Si", 0.541, 0.6541, 0.7956], ["O", 0.8505, 0.5766, 0.4477], ["N", 0.137, 0.8751, 0.7497], ["O", 0.4853, 0.7457, 0.2732], ["O", 0.3602, 0.3751, 0.869], ["Si", 0.6847, 0.3021, 0.4907], ["N", 0.5796, 0.7345, 0.9134], ["O", 0.0662, 0.4578, 0.0233], ["Si", 0.873, 0.8953, 0.7105], ["Si", 0.1372, 0.4715, 0.3446], ["O", 0.0939, 0.5566, 0.4429], ["O", 0.9897, 0.9044, 0.9753], ["O", 0.1031, 0.3475, 0.38], ["O", 0.2114, 0.7293, 0.3665], ["Si", 0.6219, 0.5087, 0.0642], ["Si", 0.3064, 0.9241, 0.1063], ["O", 0.3103, 0.538, 0.0187], ["O", 0.8133, 0.3259, 0.4957], ["O", 0.3894, 0.2518, 0.6727], ["O", 0.7729, 0.316, 0.9794], ["O", 0.1731, 0.9171, 0.5277], ["Sr", 0.5874, 0.9987, 0.4915], ["O", 0.0868, 0.0952, 0.8227], ["Si", 0.5645, 0.6324, 0.2576], ["O", 0.5098, 0.4574, 0.004], ["Si", 0.7843, 0.3338, 0.1132], ["N", 0.7961, 0.7723, 0.038], ["O", 0.5736, 0.9617, 0.2872], ["Sr", 0.3565, 0.3829, 0.1638], ["O", 0.5461, 0.8634, 0.0946], ["O", 0.4241, 0.5875, 0.8338], ["O", 0.4706, 0.5326, 0.2508], ["Sr", 0.2285, 0.7002, 0.8426], ["O", 0.0048, 0.7714, 0.4101], ["Si", 0.9866, 0.4795, 0.129], ["O", 0.9921, 0.7733, 0.1545], ["N", 0.1722, 0.9096, 0.1267], ["Si", 0.0575, 0.4427, 0.8876], ["O", 0.6166, 0.3931, 0.5803], ["Si", 0.9014, 0.8452, 0.4661], ["O", 0.9246, 0.4254, 0.8586], ["O", 0.9085, 0.3693, 0.148], ["O", 0.7545, 0.3846, 0.7533], ["O", 0.7046, 0.5585, 0.9647], ["O", 0.3684, 0.9086, 0.2259], ["Si", 0.501, 0.8707, 0.2247], ["Si", 0.7875, 0.088, 0.8223], ["Si", 0.4303, 0.2804, 0.7997], ["Si", 0.3276, 0.0998, 0.9461], ["O", 0.3574, 0.8232, 0.0253], ["Si", 0.042, 0.8869, 0.106], ["O", 0.7802, 0.7842, 0.4625], ["N", 0.8203, 0.0137, 0.9497], ["Sr", 0.5977, 0.0739, 0.1085], ["O", 0.0348, 0.2886, 0.5817], ["O", 0.3645, 0.0661, 0.5109], ["O", 0.6125, 0.5508, 0.7404], ["Sr", 0.4873, 0.4976, 0.4486], ["Si", 0.2897, 0.9683, 0.5778], ["O", 0.5119, 0.2527, 0.1955], ["N", 0.2494, 0.0665, 0.674], ["Si", 0.6313, 0.4192, 0.7143], ["O", 0.4077, 0.8274, 0.8329], ["O", 0.6556, 0.1203, 0.8379]]}, "structure_after_r2scan": {"lattice_angstrom": [[12.345, -0.173, 0.309], [-0.173, 11.68, -0.308], [0.309, -0.308, 11.943]], "sites_fractional": [["N", 0.6566, 0.4127, 0.1612], ["O", 0.0994, 0.5546, 0.8468], ["N", 0.4422, 0.1546, 0.8674], ["O", 0.9546, 0.0071, 0.1461], ["O", 0.0129, 0.4553, 0.2661], ["O", 0.2295, 0.1996, 0.9649], ["O", 0.1344, 0.7069, 0.5705], ["Sr", 0.2575, 0.6869, 0.1672], ["O", 0.6311, 0.3352, 0.382], ["O", 0.5375, 0.7246, 0.6836], ["O", 0.6746, 0.1487, 0.4987], ["N", 0.8553, 0.8024, 0.8059], ["O", 0.5602, 0.3423, 0.7943], ["N", 0.5386, 0.9725, 0.7023], ["Si", 0.1878, 0.001, 0.7829], ["O", 0.8045, 0.7317, 0.2685], ["Si", 0.3976, 0.497, 0.9343], ["Si", 0.1084, 0.1997, 0.9134], ["O", 0.2229, 0.5046, 0.2299], ["Sr", 0.9209, 0.4819, 0.5094], ["O", 0.0104, 0.1595, 0.0034], ["Si", 0.3242, 0.1681, 0.6012], ["Sr", 0.155, 0.9627, 0.3404], ["Si", 0.8498, 0.8566, 0.9343], ["Si", 0.6156, 0.3046, 0.2501], ["O", 0.8885, 0.5761, 0.1311], ["Si", 0.5443, 0.0506, 0.8219], ["O", 0.9638, 0.9359, 0.3911], ["O", 0.5277, 0.9713, 0.9319], ["Si", 0.9367, 0.0451, 0.0179], ["Si", 0.8264, 0.3329, 0.8646], ["Si", 0.863, 0.7113, 0.148], ["O", 0.266, 0.995, 0.8894], ["O", 0.0974, 0.3245, 0.8705], ["Sr", 0.918, 0.1351, 0.516], ["O", 0.2539, 0.2552, 0.5374], ["Si", 0.7417, 0.7044, 0.3899], ["O", 0.1047, 0.1358, 0.4282], ["N", 0.6022, 0.6459, 0.141], ["O", 0.352, 0.0621, 0.0653], ["Si", 0.6669, 0.6911, 0.0173], ["O", 0.8636, 0.2044, 0.828], ["Si", 0.1092, 0.8368, 0.6207], ["N", 0.8304, 0.0173, 0.7011], ["N", 0.6081, 0.72, 0.3816], ["Si", 0.48, 0.8397, 0.9573], ["O", 0.3809, 0.8504, 0.6086], ["O", 0.7163, 0.2217, 0.1863], ["N", 0.9741, 0.8596, 0.5991], ["Si", 0.4716, 0.8481, 0.7073], ["Si", 0.14, 0.2623, 0.4694], ["Si", 0.1095, 0.6795, 0.4376], ["Si", 0.5559, 0.6488, 0.7949], ["O", 0.7648, 0.5844, 0.4431], ["N", 0.1461, 0.8685, 0.7494], ["O", 0.4364, 0.7457, 0.2609], ["O", 0.3649, 0.3727, 0.8723], ["Si", 0.6969, 0.2812, 0.4865], ["N", 0.5815, 0.7354, 0.9169], ["O", 0.0584, 0.4634, 0.0475], ["Si", 0.8844, 0.8917, 0.7071], ["Si", 0.1346, 0.4574, 0.3164], ["O", 0.1152, 0.5399, 0.4298], ["O", 0.9842, 0.903, 0.9743], ["O", 0.1789, 0.3365, 0.3556], ["O", 0.1779, 0.7465, 0.3464], ["Si", 0.6026, 0.5093, 0.0813], ["Si", 0.293, 0.9367, 0.0951], ["O", 0.3039, 0.5698, 0.9934], ["O", 0.8228, 0.3108, 0.4753], ["O", 0.4074, 0.2525, 0.671], ["O", 0.7447, 0.3107, 0.9739], ["O", 0.1951, 0.9104, 0.5312], ["Sr", 0.6056, 0.9608, 0.4814], ["O", 0.0972, 0.0975, 0.8176], ["Si", 0.5394, 0.6591, 0.2751], ["O", 0.4847, 0.4637, 0.0313], ["Si", 0.759, 0.3286, 0.1066], ["N", 0.792, 0.7658, 0.0372], ["O", 0.5434, 0.9633, 0.2896], ["Sr", 0.3691, 0.3825, 0.2131], ["O", 0.5243, 0.8641, 0.0949], ["O", 0.4483, 0.5707, 0.8286], ["O", 0.4865, 0.5331, 0.301], ["Sr", 0.232, 0.6991, 0.8444], ["O", 0.9791, 0.7057, 0.4298], ["Si", 0.9628, 0.4661, 0.1439], ["O", 0.9832, 0.7745, 0.1476], ["N", 0.1617, 0.9119, 0.1172], ["Si", 0.0489, 0.4506, 0.9093], ["O", 0.6417, 0.3717, 0.5896], ["Si", 0.9262, 0.8326, 0.4645], ["O", 0.9186, 0.4257, 0.8943], ["O", 0.8828, 0.3546, 0.1318], ["O", 0.7681, 0.382, 0.7596], ["O", 0.6832, 0.5516, 0.975], ["O", 0.3433, 0.9237, 0.2192], ["Si", 0.468, 0.875, 0.2236], ["Si", 0.7914, 0.0834, 0.8234], ["Si", 0.4409, 0.2812, 0.8001], ["Si", 0.3272, 0.1087, 0.9422], ["O", 0.3482, 0.8305, 0.017], ["Si", 0.0317, 0.895, 0.1066], ["O", 0.7932, 0.812, 0.4733], ["N", 0.8215, 0.0118, 0.9489], ["Sr", 0.5843, 0.0718, 0.1128], ["O", 0.0422, 0.323, 0.5378], ["O", 0.3738, 0.0618, 0.509], ["O", 0.6358, 0.5503, 0.7328], ["Sr", 0.5742, 0.5398, 0.4896], ["Si", 0.3088, 0.9603, 0.5822], ["O", 0.5045, 0.2416, 0.2217], ["N", 0.2697, 0.0624, 0.6826], ["Si", 0.6504, 0.4112, 0.7215], ["O", 0.4156, 0.8168, 0.8292], ["O", 0.6623, 0.1155, 0.8396]]}, "run_times": ["r²SCAN and HSE06 on the channel's crystal in our DFT code (4 atoms): 11 s on 16 vCPUs (Intel Xeon).", "melt, quench and vibrations of the glass with PET-MAD, 6 runs (116 atoms): 1,119 to 1,646 s each on 4 vCPUs (AMD EPYC, Intel Xeon).", "r²SCAN relaxation of the glass in our DFT code, 6 runs (116 atoms): 174 to 798 s each on 16 vCPUs (Intel Xeon).", "levels of the glass in our DFT code, once with HSE06 and twice with dielectric-dependent PBE0, 6 runs (116 atoms): 270 to 473 s each on 16 vCPUs (AMD EPYC, Intel Xeon).", "melt and quench of the insulator on the channel with PET-MAD, 10 runs (295 atoms): 557 to 1,597 s each on 16 vCPUs (AMD EPYC, Intel Xeon).", "r²SCAN relaxation of the stack in our DFT code, 10 runs (385 atoms): 408 to 1,336 s each on 16 vCPUs (Intel Xeon)."]}